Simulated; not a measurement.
{"formula": "La5BiSb4", "space_group": "Immm", "property": "electric field gradients and quadrupole couplings", "method": {"name": "r²SCAN+rVV10", "program": "dft", "known_error": "In our tests on 74 crystals, 83 quadrupole couplings of various elements lay typically 10% from the measured ones, and within 25% four times in five, though small ones can be far off."}, "notes": ["The gradients are for atoms at rest. Vzz is the tensor's principal value of largest size. A coupling is the size of eQVzz/h, for the isotope's tabulated quadrupole moment Q (Stone, IAEA, INDC(NDS)-0833, 2021, and for Bi arXiv:2503.19488). A site's number counts its element's sites in the structure's order. The gradients are calculated with harder PAW data than usual, which can change the gradients at elements other than Bi by about a tenth.", "Spin–orbit coupling is left out, which can move the gradients at and beside Bi and Sb. In our tests it moved some heavy elements' by next to nothing, and Bi's in Bi₂Se₃ by over half."], "caution": "Some of these results are doubtful; see the notes after them.", "values": {"sites": {"La1": {"Vzz_1e21_V_per_m2": 0.5, "asymmetry": 0.07, "isotope": "139La", "quadrupole_coupling_size_MHz": 2.47, "highest_NQR_line_MHz": 0.528}, "La2": {"Vzz_1e21_V_per_m2": 0.27, "asymmetry": 0.04, "isotope": "139La", "quadrupole_coupling_size_MHz": 1.34, "highest_NQR_line_MHz": 0.288}, "La3": {"Vzz_1e21_V_per_m2": -0.52, "asymmetry": 0.06, "isotope": "139La", "quadrupole_coupling_size_MHz": 2.6, "highest_NQR_line_MHz": 0.557}, "Bi": {"Vzz_1e21_V_per_m2": -1.66, "asymmetry": 0.14, "Vzz_axis": "along b (towards a neighbouring La)", "isotope": "209Bi", "quadrupole_coupling_size_MHz": 17.0, "highest_NQR_line_MHz": 2.82}, "Sb1": {"Vzz_1e21_V_per_m2": null}, "Sb2": {"Vzz_1e21_V_per_m2": 0.34, "asymmetry": 0.2, "isotope": "121Sb", "quadrupole_coupling_size_MHz": 4.48, "highest_NQR_line_MHz": 1.33}}}, "structure": {"cell": {"a": 4.631, "b": 6.549, "c": 23.159}, "sites": [["La", "2a", 0, 0, 0], ["La", "4i", 0, 0, 0.1997], ["La", "4i", 0, 0, 0.3982], ["Bi", "2d", 0.5, 0, 0.5], ["Sb", "4j", 0.5, 0, 0.1], ["Sb", "4j", 0.5, 0, 0.2993]], "relaxed_in": "r²SCAN+rVV10", "starting_structure": "a calculated one from the Alexandria database"}, "ground_state": {"method": "r²SCAN+rVV10", "program": "dft", "energy_above_hull_meV_per_atom": 1, "magnetic_order": "none"}, "notes_on_the_results": {"notes": ["In 10²¹ V/m², Vzz comes out as −0.06 (asymmetry 0.96) at Sb1. That isn't given as a value, since it changes much with the k-points.", "At Bi, a coarser mesh of k-points changes the gradient by 10%.", "By Löwdin's projections, Bi's p orbital along the axis of Vzz holds 1.29 electrons, and the two across it 1.29 each on average. These counts move charge from anions to cations, so they compare only between sites with like neighbours, and to about 0.03 electron. In our tests an imbalance of under 0.2 electron followed the gradient poorly.", "At La1, La2, La3 and Sb2, a coarser mesh of k-points may change the gradient by up to a quarter, or by 0.04 × 10²¹ V/m² where it is small.", "Where the asymmetry is near 1, Vzz's sign and axis say little.", "The remaining notes are on the crystal's structure and ground state.", "Spin–orbit coupling takes the ground state's density of states at the Fermi level from 0.08 to 0.11 per eV per atom."]}, "run_times": {"this_property": ["r²SCAN+rVV10 single point with electric field gradients, 2 runs (10 atoms, 800 eV cutoff): 47 s (560 k-points) and 90 s (1,200 k-points) on 16 vCPUs (AMD EPYC).", "r²SCAN+rVV10 single point (10 atoms, 288 k-points): 21 s on 16 vCPUs (AMD EPYC).", "Together these used 42 vCPU-minutes."]}}